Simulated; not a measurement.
{"formula": "Ti2Mn2Rh2GeSi", "space_group": "P-4m2", "property": "band gap under pressure", "method": {"name": "r²SCAN, from cells of slightly less and more volume with the shape and atoms relaxed, at 0 K", "program": "dft", "known_error": "In our tests of r²SCAN on nine mostly stiff crystals without moments, the gap's dE/d ln V was on average 1.0 eV from the measured one and its dE/dP 7 meV per GPa, though a soft crystal's error per GPa can be many times that."}, "notes": ["The remaining notes are on the crystal's structure and ground state.", "In an intermetallic compound, boride, carbide or silicide of a transition metal, the gap in r²SCAN can be too wide as well as too narrow."], "caution": "Some of these results are doubtful; see the notes after them.", "values": {"gap_slope_with_pressure_meV_per_GPa": null, "gap_slope_with_log_volume_eV": null, "least_direct_gap_slope_with_log_volume_eV": -1.68, "hydrostatic_bulk_modulus_GPa": 231}, "structure": {"cell": {"a": 4.169, "c": 5.904}, "sites": [["Ti", "1a", 0, 0, 0], ["Ti", "1c", 0.5, 0.5, 0.5], ["Mn", "2g", 0, 0.5, 0.2532], ["Rh", "2g", 0, 0.5, 0.7449], ["Ge", "1b", 0.5, 0.5, 0], ["Si", "1d", 0, 0, 0.5]], "relaxed_in": "r²SCAN", "starting_structure": "a calculated one from the Open Quantum Materials Database"}, "ground_state": {"method": "r²SCAN", "program": "dft", "energy_above_hull_meV_per_atom": 115, "band_gap_eV": 0.53, "magnetic_order": "none"}, "notes_on_the_results": {"notes": ["With 2% less and more volume (steps of 0.02 in ln V), and the shape and atoms relaxed, the pressure changes by +4.83 and −4.41 GPa, which is a bulk modulus of 231 GPa. Each 1% of volume changes a by 0.33% and c by 0.34%.", "The r²SCAN gap changes by +15 meV when squeezed and by −33 meV when stretched. Those make no single slope, as the bottom of the conduction bands moves to another k-point when squeezed. The squeezed side alone gives a dE/d ln V of −0.74 eV and the stretched side −1.65, and neither counts as a result.", "The least direct gap changes by +34 meV when squeezed and by −33 meV when stretched, so its dE/d ln V is −1.68 eV and its dE/dP is 7.3 meV per GPa."]}, "run_times": {"this_property": ["r²SCAN relaxation in a fixed cell, 5 runs (8 atoms, 392 k-points): from 13 s (1 step) to 24 s (3 steps) on 4 vCPUs (AMD EPYC), summing to 95 s.", "r²SCAN single point with band energies, 3 runs (8 atoms, 216 k-points, bands at 64 k-points): 12 to 13 s each on 4 vCPUs (AMD EPYC), summing to 37 s.", "Together these used 8.8 vCPU-minutes."]}}